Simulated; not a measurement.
{"formula": "BAs", "space_group": "F-43m", "property": "a dopant's or impurity's charge states, levels and formation energy", "of": {"defect": "Na on B's site"}, "series": ["Guests on B's site in BAs (F-43m)", "Na on B's site in different crystals"], "results": {"r²SCAN": {"method": {"name": "r²SCAN supercell at one k-point, searched from several starting structures in PBEsol, corrected for its size, and set against HSE06's band edges", "program": "VASP 6.6.1 for the supercells and the alignment of the band edges, and our DFT code for the host's permittivities, gap in HSE06 and competing phases, with our own scripts for the search, the relaxations and the size correction", "known_error": "As it's run here, against 16 measured levels of s and p elements on a site (12 in Si or Ge), this method was 0.09 eV off on average, or 7% of the gap (34% at worst), where guessing mid-gap is 31% off. That passed our mark. It gave no value for 2 more. The tests of the method as it's run here weren't blind: the calculation, and our rules for which values count, were refined after results on those cases had been seen, though nothing was fitted to them. Localised holes have come out as much as 0.8 eV too deep, which for Zn in Ga₂O₃ was 108% of the measured depth. Formation energies were checked only for 8 interstitial 3d metals in Si, and were 0.43 eV (16%) from measured ones on average, and mostly too low.", "formation_energies": "They are VASP's, all lowered by 0.02 eV, which is our DFT code's difference from it on single points at a charge of 0, each with its own elements. That is because VASP's PAW files here are lighter."}, "values": {"host_band_gap_in_HSE06_eV": 1.83, "stable_charges": [1, 0, -1, -2], "transition_levels": [{"charges": "+1/0", "above_valence_band_eV": 0.47, "below_conduction_band_eV": 1.36}, {"charges": "0/-1", "above_valence_band_eV": null, "below_conduction_band_eV": null}, {"charges": "-1/-2", "rests_on": "the carrier's orbital in the distorted cell without it, which avoids self-interaction", "above_valence_band_eV": 1.6, "below_conduction_band_eV": 0.23}], "formation_energy_with_fermi_level_at_valence_band_top_eV": {"+1": 5.3, "0": 5.77, "-1": 6.8, "-2": 8.4}, "formation_energy_with_fermi_level_in_mid_gap_eV": 5.77, "growth_for_these_energies": {"favours_the_defect": "most", "chemical_potentials_from_elements_at_0_K_eV": {"Na": -1.34, "B": -0.24}, "in_equilibrium_with": ["the phases into which the crystal would decompose, in its place", "elemental As", "solid NaAs₇ (structure by analogy)", "solid B₆As from the Materials Project"]}, "unpaired_electrons": {"+1": 1, "0": null, "-1": 1, "-2": 0}, "capture_of_a_carrier": {"charge_before": 1, "captures": "electron", "zero_phonon_line_eV": 1.36, "relaxation_energy_eV": 0.17, "mean_phonon_energy_meV": 45, "huang_rhys_factor": null, "classical_barrier_to_nonradiative_capture_eV": 2.07, "emission_peak_if_radiative_eV": 1.19, "emission_width_at_300_K_eV": 0.25}}, "bader_charges": {"method": "Bader's partition of r²SCAN's density in our DFT code, on VASP's structures and spins, in units of e. They are usually much smaller than formal charges.", "by_the_cell's_charge": {"+1": {"guest": 0.78, "atom_that_it_replaces": 0.21, "nearest_neighbours": [{"element": "B", "count": 3, "mean_charge": 0.12, "in_the_perfect_crystal": 0.21}, {"element": "As", "count": 6, "mean_charge": -0.31, "in_the_perfect_crystal": -0.21}]}, "0": {"guest": 0.78, "atom_that_it_replaces": 0.21, "nearest_neighbours": [{"element": "As", "count": 4, "mean_charge": -0.4, "in_the_perfect_crystal": -0.21}]}, "−2": {"guest": 0.76, "atom_that_it_replaces": 0.21, "nearest_neighbours": [{"element": "B", "count": 3, "mean_charge": 0.04, "in_the_perfect_crystal": 0.21}, {"element": "As", "count": 6, "mean_charge": -0.34, "in_the_perfect_crystal": -0.21}]}}}, "second_code": {"method": "Our DFT code repeated the stable states in r²SCAN as single points on VASP's structures and spins, with its own PAW files and its own energies of the elements. It then searched each for a lower electronic state, with the spin free and the atoms held. The structures, the band edges, any change in a larger supercell and any hydrogen-like estimate are taken from the first calculation, so those aren't checked. For a localised carrier only the closed shell at its structure was repeated, since its energy is taken from that.", "levels_above_valence_band": {"(+1/0)": {"VASP_eV": 0.47, "dft_eV": 0.47, "difference_as_percent_of_the_gap": -0.2}, "(−1/−2)": {"VASP_eV": 1.6, "dft_eV": 1.58, "difference_as_percent_of_the_gap": -1.1}}, "formation_energy_from_the_elements_in_mid_gap": {"VASP_eV": 4.7, "dft_eV": 4.67, "difference_as_percent": -0.5}, "search_by_charge": {"+1": "It found no state more than 0.05 eV lower.", "0": "It found no state more than 0.05 eV lower.", "−2": "It found no state more than 0.05 eV lower."}}, "g0w0": {"method": "Our DFT code ran G₀W₀ from r²SCAN, without spin–orbit coupling, on the host's own cell, with a k-mesh of 5×5×5, and on the defect's closed shells, with the supercell's 54 sites and one k-point. A closed shell's quasiparticle gives the level with the atoms held, and our own code corrects that for the cell's size, taking its charge as a point. VASP's energy of the relaxation that follows is added where an electron leaves, and subtracted where one arrives. A level that takes several electrons at once is the mean of its steps. These levels weren't converged in the cell's size or checked against measurements, and a d or f level can depend strongly on the functional from which G₀W₀ starts.", "host's_gap_eV": 2.01, "levels": {"(+1/0)": {"r²SCAN's_level_as_percent_of_HSE06's_gap": 26, "G₀W₀'s_level_above_its_valence_band_eV": 0.5, "as_percent_of_its_gap": 25, "steps": [{"from_charge": 0, "to_charge": 1, "G₀W₀'s_level_with_the_atoms_held_eV": 0.28, "r²SCAN's_relaxation_energy_eV": 0.21}]}}}}, "HSE06": {"method": {"name": "HSE06 supercell at one k-point, with the atoms relaxed from where r²SCAN left them after a search in PBEsol, and corrected for its size", "program": "Our DFT code, after the semilocal runs in VASP 6.6.1, with our own scripts for the search, the relaxations and the size correction", "known_error": "As it's run here, against 18 measured levels of s and p elements on a site (13 in Si or Ge), this method was 0.08 eV off on average, or 9% of the gap (36% at worst), and mostly too high, where guessing mid-gap is 32% off. That passed our mark. The tests of the method as it's run here weren't blind: the calculation, and our rules for which values count, were refined after results on those cases had been seen, though nothing was fitted to them. It usually binds a localised hole less deeply than the study in r²SCAN does."}, "values": {"host_band_gap_eV": 1.83, "stable_charges": [1, 0, -1, -2], "transition_levels": [{"charges": "+1/0", "above_valence_band_eV": 0.35, "below_conduction_band_eV": 1.48}, {"charges": "0/-1", "above_valence_band_eV": 1.04, "below_conduction_band_eV": 0.79}, {"charges": "-1/-2", "above_valence_band_eV": 1.46, "below_conduction_band_eV": 0.37}], "capture_of_a_carrier": {"charge_before": -1, "captures": "hole", "zero_phonon_line_eV": 1.04, "relaxation_energy_eV": 0.35, "mean_phonon_energy_meV": 39, "huang_rhys_factor": null, "classical_barrier_to_nonradiative_capture_eV": 0.34, "emission_peak_if_radiative_eV": 0.69, "emission_width_at_300_K_eV": 0.34}}}, "DD-RSH-CAM": {"method": {"name": "DD-RSH-CAM supercell at one k-point, with the atoms relaxed from where r²SCAN left them after a search in PBEsol, and corrected for its size", "program": "Our DFT code, after the semilocal runs in VASP 6.6.1, with our own scripts for the search, the relaxations and the size correction", "known_error": "As it's run here, against 16 measured levels of s and p elements on a site (13 in Si or Ge), this method was 0.10 eV off on average, or 10% of the gap (42% at worst), and mostly too high, where guessing mid-gap is 31% off. That passed our mark. It gave no value for 2 more. The tests of the method as it's run here weren't blind: the calculation, and our rules for which values count, were refined after results on those cases had been seen, though nothing was fitted to them. Localised holes have come out over 1 eV too deep, which for Li in MgO is over 150% of the measured depth."}, "values": {"host_band_gap_eV": 1.79, "stable_charges": [1, 0, -1, -2], "transition_levels": [{"charges": "+1/0", "above_valence_band_eV": 0.4, "below_conduction_band_eV": 1.4}, {"charges": "0/-1", "above_valence_band_eV": 1.06, "below_conduction_band_eV": 0.73}, {"charges": "-1/-2", "above_valence_band_eV": 1.5, "below_conduction_band_eV": 0.3}], "capture_of_a_carrier": {"charge_before": -1, "captures": "hole", "zero_phonon_line_eV": 1.06, "relaxation_energy_eV": 0.31, "mean_phonon_energy_meV": 42, "huang_rhys_factor": null, "classical_barrier_to_nonradiative_capture_eV": 0.46, "emission_peak_if_radiative_eV": 0.75, "emission_width_at_300_K_eV": 0.33}}}}, "formation_energy_from_the_elements_in_mid_gap": {"about": "The guest comes from its element at 0 K, and any atom that it replaces returns to its own, so no compound limits their chemical potentials. The Fermi level is in the middle of HSE06's gap, and each method has its own lowest charge there. The elements have r²SCAN's structures and magnetic orders in each method, but for weak moments and moves worth under 0.05 eV, and any change that r²SCAN found in a larger supercell is added in each. Unless it's noted otherwise, the r²SCAN and rev-vdW-DF2 values are VASP's, shifted by our DFT code's difference from it on single points in r²SCAN. The HSE06 value comes from the same code and supercells as its levels, with no dispersion forces. The rev-vdW-DF2 value comes from single points in VASP on r²SCAN's structures and spins, at each charge within 0.5 eV of the lowest in r²SCAN. HSE06's and rev-vdW-DF2's formation energies haven't been checked against measurements.", "r²SCAN": {"program": "VASP, shifted towards our DFT code", "charge": 0, "energy_eV": 4.67}, "HSE06": {"program": "our DFT code", "charge": 0, "energy_eV": 5.05, "by_charge_with_fermi_level_at_valence_band_top_eV": {"+1": 4.71, "0": 5.05, "−1": 6.09, "−2": 7.55}}, "rev-vdW-DF2": {"program": "VASP, shifted towards our DFT code", "charge": 0, "energy_eV": 4.5}, "agreement": {"on_the_sign": "they agree", "spread_eV": 0.55, "spread_as_percent_of_the_mean_size": 12}}, "explaining_quantities": {"about": "These are for the first supercell, and the charges that came out stable, except those whose energy is only an estimate. Each functional relaxes from the last one's structure, and stops once it's predicted to gain under 8 meV more (16 in r²SCAN, after its first step), so distances may be a few hundredths of an Å off its own minimum, or still the last one's. One k-point can split bonds that should be equal, by as much as 6% for a soft centre in a narrow gap, and so a splitting of that size doesn't show a real distortion. A guest's move off its site may be false too. Orbitals are Kohn–Sham ones at the supercell's one k-point, which misses the band edges, and count from that functional's own valence-band top with no correction for the cell's charge, so they aren't transition levels. The nearest atoms needn't all be bonded.", "host_band_edges_on_r²SCAN's_structure_with_the_mean_potentials_aligned": {"r²SCAN": {"valence_band_top_eV": 0.0, "conduction_band_bottom_eV": 1.37}, "HSE06": {"valence_band_top_eV": -0.3, "conduction_band_bottom_eV": 1.52}}, "host_static_permittivity_in_r²SCAN_principal_values": [9.4, 9.4, 9.4], "r²SCAN": {"moments_and_shares": "within VASP's atomic spheres", "nearest_atoms_of_the_replaced_atom_Å": {"As": [2.07, 2.07, 2.08, 2.08]}, "by_charge": {"+1": {"no_atom_moved_in_this_functional": true, "nearest_atoms_Å": {"As": [2.41, 2.42, 2.42, 2.82, 2.92, 2.92], "B": [2.46, 2.46, 2.55]}, "guest_off_its_site_Å": 1.33, "largest_move_of_a_host_atom_Å": 0.46, "the_cell's_moment_μB": 1, "moment_on_the_guest_μB": 0.02, "highest_filled_orbital": {"eV": 0.13, "percent_on_the_guest": 2}, "lowest_empty_orbital": {"eV": 0.47, "percent_on_the_guest": 3}}, "0": {"is_settled": false, "no_atom_moved_in_this_functional": true, "nearest_atoms_Å": {"As": [2.36, 2.36, 2.56, 2.57], "B": [2.91, 2.91, 2.93, 2.93]}, "guest_off_its_site_Å": 0.83, "largest_move_of_a_host_atom_Å": 0.65, "the_cell's_moment_μB": 0, "highest_filled_orbital": {"eV": 0.18, "percent_on_the_guest": 2}, "lowest_empty_orbital": {"eV": 0.91, "percent_on_the_guest": 2}}, "-1": {"nearest_atoms_Å": {"B": [2.33, 2.33, 2.36], "As": [2.37, 2.39, 2.39, 2.66, 2.68, 2.69]}, "guest_off_its_site_Å": 1.66, "largest_move_of_a_host_atom_Å": 0.25, "percent_of_the_trapped_carrier_on_the_guest": 1}, "-2": {"nearest_atoms_Å": {"B": [2.3, 2.3, 2.32], "As": [2.37, 2.37, 2.37, 2.62, 2.64, 2.64]}, "largest_move_of_a_host_atom_Å": 0.21, "the_cell's_moment_μB": 0, "highest_filled_orbital": {"eV": 0.67, "percent_on_the_guest": 1}, "lowest_empty_orbital": {"eV": 2.01, "percent_on_the_guest": 0}}}}, "HSE06": {"moments_and_shares": "Hirshfeld's and Voronoi's, in our DFT code", "nearest_atoms_of_the_replaced_atom_Å": {"As": [2.07, 2.07, 2.08, 2.08]}, "by_charge": {"+1": {"nearest_atoms_Å": {"As": [2.41, 2.43, 2.43, 2.83, 2.93, 2.93], "B": [2.47, 2.47, 2.55]}, "guest_off_its_site_Å": 1.33, "largest_move_of_a_host_atom_Å": 0.47, "the_cell's_moment_μB": 1, "moment_on_the_guest_μB": 0.04, "highest_filled_orbital": {"eV": 0.2, "percent_on_the_guest": 5}, "lowest_empty_orbital": {"eV": 0.93, "percent_on_the_guest": 5}}, "0": {"nearest_atoms_Å": {"As": [2.37, 2.37, 2.58, 2.59], "B": [2.92, 2.92, 2.94, 2.94]}, "guest_off_its_site_Å": 0.8, "largest_move_of_a_host_atom_Å": 0.64, "the_cell's_moment_μB": 0, "highest_filled_orbital": {"eV": 0.26, "percent_on_the_guest": 6}, "lowest_empty_orbital": {"eV": 1.35, "percent_on_the_guest": 5}}, "-1": {"nearest_atoms_Å": {"B": [2.33, 2.34, 2.36], "As": [2.37, 2.39, 2.4, 2.67, 2.7, 2.7]}, "guest_off_its_site_Å": 1.64, "largest_move_of_a_host_atom_Å": 0.27, "the_cell's_moment_μB": 1, "moment_on_the_guest_μB": 0.03, "highest_filled_orbital": {"eV": 0.53, "percent_on_the_guest": 5}, "lowest_empty_orbital": {"eV": 1.26, "percent_on_the_guest": 5}}, "-2": {"nearest_atoms_Å": {"B": [2.3, 2.3, 2.32], "As": [2.37, 2.37, 2.37, 2.63, 2.64, 2.64]}, "largest_move_of_a_host_atom_Å": 0.23, "the_cell's_moment_μB": 0, "highest_filled_orbital": {"eV": 0.6, "percent_on_the_guest": 4}, "lowest_empty_orbital": {"eV": 2.48, "percent_on_the_guest": 1}}}}, "DD-RSH-CAM": {"moments_and_shares": "Hirshfeld's and Voronoi's, in our DFT code", "nearest_atoms_of_the_replaced_atom_Å": {"As": [2.07, 2.07, 2.08, 2.08]}, "by_charge": {"+1": {"nearest_atoms_Å": {"As": [2.41, 2.43, 2.43, 2.83, 2.93, 2.93], "B": [2.46, 2.46, 2.55]}, "guest_off_its_site_Å": 1.33, "largest_move_of_a_host_atom_Å": 0.46, "the_cell's_moment_μB": 1, "moment_on_the_guest_μB": 0.04, "highest_filled_orbital": {"eV": 0.18, "percent_on_the_guest": 5}, "lowest_empty_orbital": {"eV": 0.99, "percent_on_the_guest": 5}}, "0": {"nearest_atoms_Å": {"As": [2.37, 2.37, 2.57, 2.59], "B": [2.92, 2.92, 2.94, 2.94]}, "guest_off_its_site_Å": 0.81, "largest_move_of_a_host_atom_Å": 0.64, "the_cell's_moment_μB": 0, "highest_filled_orbital": {"eV": 0.23, "percent_on_the_guest": 6}, "lowest_empty_orbital": {"eV": 1.42, "percent_on_the_guest": 4}}, "-1": {"nearest_atoms_Å": {"B": [2.33, 2.33, 2.36], "As": [2.37, 2.39, 2.4, 2.67, 2.69, 2.7]}, "guest_off_its_site_Å": 1.65, "largest_move_of_a_host_atom_Å": 0.27, "the_cell's_moment_μB": 1, "moment_on_the_guest_μB": 0.03, "highest_filled_orbital": {"eV": 0.5, "percent_on_the_guest": 5}, "lowest_empty_orbital": {"eV": 1.33, "percent_on_the_guest": 4}}, "-2": {"nearest_atoms_Å": {"B": [2.3, 2.3, 2.32], "As": [2.37, 2.36, 2.37, 2.62, 2.64, 2.64]}, "largest_move_of_a_host_atom_Å": 0.25, "the_cell's_moment_μB": 0, "highest_filled_orbital": {"eV": 0.59, "percent_on_the_guest": 4}, "lowest_empty_orbital": {"eV": 2.44, "percent_on_the_guest": 1}}}}}, "structure": {"host": {"relaxed_in": "r²SCAN", "relaxed_by": "our DFT code", "cell": {"a": 4.784}, "sites": [["B", "4a", 0, 0, 0], ["As", "4c", 0.25, 0.25, 0.25]], "starting_structure": "a measured one from the Crystallography Open Database"}, "defect_in_r²SCAN": {"supercell_vectors_Å": [[-7.177, 0.0, 7.177], [0.0, 7.177, 7.177], [-7.177, 7.177, 0.0]], "the_16_nearest_atoms_from_the_guest_by_charge_Å": {"+1": [["As", -0.56, 0.56, -2.27], ["As", 2.25, 0.7, 0.56], ["As", -0.7, -2.25, 0.55], ["B", 0.77, 1.72, 1.58], ["B", -1.73, -0.77, 1.58], ["B", -1.68, 1.68, -0.93], ["As", -0.46, 0.46, 2.75], ["As", -0.46, 2.87, 0.32], ["As", -2.87, 0.46, 0.32], ["As", 1.77, -1.78, -1.92], ["B", 3.17, -0.76, 1.56], ["B", 0.75, -3.17, 1.56], ["B", 3.15, 1.69, -0.92], ["B", -1.7, -3.16, -0.92], ["B", 0.74, 1.68, -3.3], ["B", -1.69, -0.76, -3.3]], "0, not settled": [["As", 1.63, 1.6, 0.63], ["As", -1.6, -1.63, 0.62], ["As", -1.15, 1.15, -1.98], ["As", 1.16, -1.17, -1.97], ["B", 0.04, 2.44, 1.58], ["B", -2.44, -0.03, 1.58], ["B", 2.47, 0.0, 1.58], ["B", -0.01, -2.47, 1.58], ["As", -1.16, 1.16, 2.71], ["As", 1.19, -1.19, 2.71], ["B", -2.37, 2.36, -0.87], ["B", 2.39, -2.39, -0.87], ["B", 2.44, 2.41, -0.96], ["B", -2.42, -2.44, -0.96], ["As", -1.18, 3.57, 0.34], ["As", -3.58, 1.18, 0.34]], "-1": [["B", -1.5, -1.01, 1.47], ["B", 1.03, 1.5, 1.46], ["B", -1.47, 1.48, -1.1], ["As", -0.25, 0.26, -2.34], ["As", 2.34, 0.33, 0.3], ["As", -0.34, -2.35, 0.31], ["As", -0.24, 0.25, 2.64], ["As", -2.66, 0.25, 0.19], ["As", -0.24, 2.67, 0.19], ["As", 2.01, -2.01, -2.06], ["B", 0.95, -3.38, 1.44], ["B", 3.39, -0.94, 1.44], ["B", -1.46, -3.37, -1.0], ["B", 3.38, 1.48, -1.0], ["B", -1.46, -0.92, -3.43], ["B", 0.94, 1.47, -3.42]], "-2": [["B", 1.09, 1.44, 1.42], ["B", -1.44, -1.09, 1.42], ["B", -1.43, 1.44, -1.13], ["As", 2.35, 0.23, 0.19], ["As", -0.23, -2.35, 0.19], ["As", -0.2, 0.2, -2.36], ["As", -0.19, 0.19, 2.6], ["As", -2.62, 0.2, 0.16], ["As", -0.19, 2.63, 0.16], ["As", 2.06, -2.05, -2.11], ["B", 0.97, -3.42, 1.4], ["B", 3.43, -0.97, 1.4], ["B", -1.42, -0.97, -3.45], ["B", 0.97, 1.42, -3.44], ["B", 3.43, 1.43, -1.0], ["B", -1.43, -3.44, -0.99]]}}}, "notes": {"on all the methods": ["Charges from +2 to −2 were calculated, in a supercell of 54 atoms whose images lie 10.1 Å apart. There, at one mean-value k-point, away from Γ, VASP relaxed 75 defect structures with PBEsol, and then, with r²SCAN, the best at each charge that the defect held. A relaxation stops, often at its first step in the second functional, once it is predicted to gain under 4 meV more in the first or 8 meV in the second (16 after its first step), and that gain is counted. One that runs out of steps may have up to 50 meV left. The size correction (after Kumagai and Oba) uses a static permittivity of 9.4. Of the structures in PBEsol, 48 began from random distortions, at charges of +1, 0, −1 and −2. Where PBEsol left other forms near the best there, the lowest few were relaxed in r²SCAN too. Last, five in PBEsol began from the best structure of a nearby charge. That stage, with its finds carried to nearby charges, lowered the first supercell's own state by 0.16 eV at −1 and 0.15 eV at −2.", "With r²SCAN, VASP also ran the states that are stable or nearly so in a larger supercell, of 128 atoms whose images lie 13.5 Å apart, but at a charge of 0, a filled level lies too near an empty one there to be sure that it holds its electrons. So they all keep the first cell's energies, of which that state's is less sure than usual.", "This Na has no valence electron left to give once the defect's charge is −2, so at 0 the further holes are on the host's atoms.", "Only the nearest neighbours are listed, so longer bonds may be left out.", "Every value leaves out spin–orbit coupling, which in r²SCAN narrows the host's gap by 0.07 eV (5%).", "The host was relaxed with its symmetry kept. On a coarser k-mesh that both codes took, VASP's gap with the supercell's PAW files differs from our DFT code's in HSE06 by +0.004 eV (+0.2%), and in DD-RSH-CAM by +0.047 eV (+2.6%). The conduction-band bottom is set by our DFT code's gap, so depths below it from VASP's cells would change by as much against VASP's own.", "DD-RSH-CAM's share of exact exchange comes from the electronic permittivity in r²SCAN, and wasn't made self-consistent. Fitted to the screening in the random-phase approximation on r²SCAN's bands, its inverse range is 1.37 Å⁻¹.", "The search can still miss a lower structure. In 91 settled defects of a random sample, twelve further random starting structures at each charge that they held lowered the least energy at some Fermi level by over 0.1 eV in 11, in r²SCAN's first supercell. The median of those falls was 0.4 eV (17% of the gap), and the largest 1.9 eV. Counting unstable charges too, 27 of 424 states fell by over 0.1 eV. This record's values include no such further random structures.", "At a charge of −1 and −2, the stage with random starts replaced the search's earlier state, for a gain of under 0.5 eV. That earlier state didn't go on to any larger supercell or hybrid, where it could be the lower. ", "These energies are the first supercell's alone, at one k-point. ", "To scale any error here, 0.1 eV is 5.5% of this crystal's gap in HSE06. The tests and other runs of ours that the methods' notes cite mostly used earlier builds of the programs."], "on r²SCAN": ["Aligned by the mean electrostatic potential, HSE06's valence-band top lies 0.30 eV below r²SCAN's, and its conduction-band bottom 0.15 eV above r²SCAN's, whose gap is 1.37 eV with the supercell's settings. Unless it is said below, a deep level stays put while those edges move, so its depth changes by that edge's shift.", "The level (0/−1) isn't settled, since if the localised hole comes out too deep, it comes out too near the valence band. The crossing (0/−2) doesn't depend on that, and lies 1.32 eV above the valence-band top. At the level (−1/−2) the hole is localised on and around one As (one with 3 B neighbours), though it is at the point of spreading. Its energy is taken from the orbital that it empties, in the distorted cell with that orbital filled, since r²SCAN would spread it out, and moves with the valence-band top from r²SCAN to HSE06. In our tests holes that spread this far over their neighbours came out 0.2 to 0.3 eV too deep in a cell of the usual size.", "At a charge of −2, it has 3 B at 2.31 Å and 6 As at 2.37 to 2.64 Å, where B had 4 As at 2.07 Å (of which 1 As is now 3.59 Å away), and lies 1.7 Å off the site. At a charge of 0, it has 4 As at 2.36 to 2.57 Å, where B had 4 As at 2.07 Å, and lies 0.8 Å off the site, and two As have formed a bond of 2.80 Å. At a charge of +1, with one unpaired electron and 57% of the atoms' spin on four As, it has 6 As at 2.41 to 2.92 Å and 3 B at 2.46 to 2.55 Å, where B had 4 As at 2.07 Å (of which 1 As is now 3.16 Å away), and lies 1.3 Å off the site. At a charge of −1 the defect has the localised hole. 24% of its orbital is on one As, with 27% in all on two more As nearby. The first As's 3 bonds to B, of 2.00 to 2.14 Å, change by between −0.03 and +0.01 Å.", "These energies put the crystal 23 meV per atom above its competing phases of other formulas, which is within the functional's error, so it is taken as level with them, which narrows the chemical potentials' range or fixes them.", "At a charge of +1 the defect can capture an electron from the conduction-band bottom, which frees 1.36 eV. The atoms then move, by 6.4 amu^½ Å in mass-weighted distance, and give 0.17 eV to phonons, so the emission peaks at 1.19 eV. By the forces that set off that motion, the phonons' mean energy is 45 meV. That makes the band 0.21 eV wide at half its height in the cold, and 0.25 eV at 300 K. The two states' parabolas cross 2.1 eV up, which is the classical barrier to capture without light. Any error in HSE06's gap passes into these energies. Stiff modes rule the phonons' mean energy, and far softer ones the atoms' motion, so that Huang–Rhys factor can't be trusted. In our tests of an earlier version of this method in GaN, emission peaks were 0.15 to 0.9 eV too low, or 4 to 26% of its gap. This capture's relaxation rests on one k-point in the first supercell, and has no usable check on more. ", "The spin isn't settled, since with two unpaired electrons the charge of 0 lies only about 0.13 eV higher than with none.", "These numbers aren't settled, and are only for information. With the Fermi level at the valence-band top, the formation energy came out at 5.92 eV at a charge of +2. Counted from the valence-band top, the runs put the level (0/−1) at 1.03 eV.", "The charge −1 is stable by only 0.28 eV, which is within this method's error, so it may not be stable at all.", "The chemical potentials rest on energies at 0 K in r²SCAN, by our DFT code, of the elements, the host and any competing phases, each relaxed within its symmetry and searched for lower magnetic states in small cells. Those phases were picked from lists of known and predicted crystals by earlier calculations and learned potentials' estimates, so one may have been missed. Unmeasured cells that seem to be only the host with a little of the guest weren't counted.", "The potentials depend on a compound of which our lists have no measured structure. If it isn't really so stable, the defect would usually cost less."], "on HSE06": ["Our DFT code then relaxed the perfect cell and seven of the defect's structures in HSE06, on the same lattice. The perfect cell's atoms hardly moved. The valence-band top is the perfect cell's highest level, moved by HSE06's step from its k-point to the true top, and the gap of 1.8 eV is HSE06's by our DFT code.", "At each structure's end our DFT code searched for a lower electronic state, with the net spin free. The atoms were held in that search, so it can miss a state that is lower only once they have moved. For the states that count it found none more than 0.03 eV lower.", "As the Fermi level rises through the gap, the defect's charge goes from +1 to 0, then −1, then −2. (+1/0) lies 0.35 eV above the valence-band top and 1.48 eV below the conduction-band bottom. (0/−1) lies 1.04 eV above the valence-band top and 0.79 eV below the conduction-band bottom. (−1/−2) lies 1.46 eV above the valence-band top and 0.37 eV below the conduction-band bottom.", "Counting from the valence-band top, the study from r²SCAN's energies, in the same gap, has (+1/0) at 0.47 eV; (0/−1) unsettled at 1.03 eV; (−1/−2) at 1.60 eV. That study's energy at a charge of −1 isn't plain r²SCAN's, whose self-interaction tends to spread a carrier. The trapped hole's energy is taken from its orbital, as calculated in the same structure without that carrier.", "At a charge of −2, it has 3 B at 2.31 Å and 6 As at 2.37 to 2.64 Å, where B had 4 As at 2.07 Å (of which 1 As is now 3.56 Å away), and lies 1.7 Å off the site. At a charge of −1, with one unpaired electron and 48% of the atoms' spin on two As, it has 3 B at 2.33 to 2.36 Å and 6 As at 2.37 to 2.70 Å, where B had 4 As at 2.07 Å (of which 1 As is now 3.49 Å away), and lies 1.6 Å off the site. At a charge of 0, it has 4 As at 2.37 to 2.59 Å, where B had 4 As at 2.07 Å, and lies 0.8 Å off the site, and two As have formed a bond of 2.80 Å. At a charge of +1, with one unpaired electron and 56% of the atoms' spin on four As, it has 6 As at 2.41 to 2.93 Å and 3 B at 2.47 to 2.55 Å, where B had 4 As at 2.07 Å (of which 1 As is now 3.21 Å away), and lies 1.3 Å off the site.", "The defect's own relaxation in HSE06 gained 0.01 eV at +2, 0.01 eV at +1, 0.01 eV at 0, 0.01 eV at −1 and 0.00 eV at −2. With self-interaction taken out, the study in r²SCAN traps a hole 1.60 eV from the valence-band top, at a charge of −1. Methods can differ by half an eV or more on such a carrier, even on one structure.", "At a charge of −1 the defect can capture a hole from the valence-band top, which frees 1.04 eV. The atoms then move, by 8.5 amu^½ Å in mass-weighted distance, and give 0.35 eV to phonons, so the emission peaks at 0.69 eV. By the forces that set off that motion, the phonons' mean energy is 39 meV. That makes the band 0.27 eV wide at half its height in the cold, and 0.34 eV at 300 K. The two states' parabolas cross 0.34 eV up, which is the classical barrier to capture without light. Any error in HSE06's gap passes into these energies. Stiff modes rule the phonons' mean energy, and far softer ones the atoms' motion, so that Huang–Rhys factor can't be trusted. This hybrid's light, as it's calculated here, wasn't checked against measurement. This capture's relaxation rests on one k-point in the first supercell, and has no usable check on more. "], "on DD-RSH-CAM": ["Our DFT code then relaxed the perfect cell and seven of the defect's structures in DD-RSH-CAM, on the same lattice. The perfect cell's atoms hardly moved. The valence-band top is the perfect cell's highest level, moved by DD-RSH-CAM's step from its k-point to the true top, and the gap of 1.8 eV is DD-RSH-CAM's by our DFT code. DD-RSH-CAM's share of exact exchange falls from 100% at short range to 11% at long range, which is the inverse of the crystal's electronic permittivity, and is half way between at 0.3 Å.", "At each structure's end our DFT code searched for a lower electronic state, with the net spin free. The atoms were held in that search, so it can miss a state that is lower only once they have moved. For the states that count it found none more than 0.03 eV lower.", "As the Fermi level rises through the gap, the defect's charge goes from +1 to 0, then −1, then −2. (+1/0) lies 0.40 eV above the valence-band top and 1.40 eV below the conduction-band bottom. (0/−1) lies 1.06 eV above the valence-band top and 0.73 eV below the conduction-band bottom. (−1/−2) lies 1.50 eV above the valence-band top and 0.30 eV below the conduction-band bottom.", "Counting from the valence-band top, the study from r²SCAN's energies, in HSE06's gap of 1.8 eV, has (+1/0) at 0.47 eV; (0/−1) unsettled at 1.03 eV; (−1/−2) at 1.60 eV. That puts (+1/0) 1.36 eV and (−1/−2) 0.23 eV below HSE06's conduction-band bottom. That study's energy at a charge of −1 isn't plain r²SCAN's, whose self-interaction tends to spread a carrier. The trapped hole's energy is taken from its orbital, as calculated in the same structure without that carrier.", "At a charge of −2, it has 3 B at 2.31 Å and 6 As at 2.36 to 2.64 Å, where B had 4 As at 2.07 Å (of which 1 As is now 3.55 Å away), and lies 1.7 Å off the site. At a charge of −1, with one unpaired electron and 47% of the atoms' spin on two As, it has 3 B at 2.33 to 2.36 Å and 6 As at 2.37 to 2.70 Å, where B had 4 As at 2.07 Å (of which 1 As is now 3.47 Å away), and lies 1.6 Å off the site. At a charge of 0, it has 4 As at 2.37 to 2.59 Å, where B had 4 As at 2.07 Å, and lies 0.8 Å off the site, and two As have formed a bond of 2.80 Å. At a charge of +1, with one unpaired electron and 55% of the atoms' spin on four As, it has 6 As at 2.41 to 2.93 Å and 3 B at 2.46 to 2.55 Å, where B had 4 As at 2.07 Å (of which 1 As is now 3.20 Å away), and lies 1.3 Å off the site.", "The defect's own relaxation in DD-RSH-CAM gained 0.01 eV at +2, 0.01 eV at +1, 0.01 eV at 0, 0.01 eV at −1 and 0.01 eV at −2. With self-interaction taken out, the study in r²SCAN traps a hole 1.60 eV from the valence-band top, at a charge of −1. Methods can differ by half an eV or more on such a carrier, even on one structure.", "At a charge of −1 the defect can capture a hole from the valence-band top, which frees 1.06 eV. The atoms then move, by 8.6 amu^½ Å in mass-weighted distance, and give 0.31 eV to phonons, so the emission peaks at 0.75 eV. By the forces that set off that motion, the phonons' mean energy is 42 meV. That makes the band 0.27 eV wide at half its height in the cold, and 0.33 eV at 300 K. The two states' parabolas cross 0.46 eV up, which is the classical barrier to capture without light. Any error in DD-RSH-CAM's gap passes into these energies. Stiff modes rule the phonons' mean energy, and far softer ones the atoms' motion, so that Huang–Rhys factor can't be trusted. This hybrid's light, as it's calculated here, wasn't checked against measurement. This capture's relaxation rests on one k-point in the first supercell, and has no usable check on more. ", "That near the conduction-band bottom, and at so high a charge, (−1/−2) may not lie in the gap at all, given the error of the correction for the cell's size."]}, "run_times": ["HSE06 single point, with a search for lower states, in our DFT code, 2 runs (54 atoms): 129 to 251 s each on 8 vCPUs (Intel Xeon).", "HSE06 relaxation, with a search for lower states, in our DFT code, 8 runs (54 atoms): 86 to 625 s each on 8 vCPUs (AMD EPYC, Intel Xeon).", "HSE06 band edges of the host in our DFT code (2 atoms): 4 s on 16 vCPUs (AMD EPYC).", "DD-RSH-CAM single point, with a search for lower states, in our DFT code, 2 runs (54 atoms): 59 to 278 s each on 8 vCPUs (AMD EPYC, Intel Xeon).", "DD-RSH-CAM relaxation, with a search for lower states, in our DFT code, 8 runs (54 atoms): 118 to 998 s each on 8 vCPUs (AMD EPYC, Intel Xeon).", "DD-RSH-CAM band edges of the host in our DFT code (2 atoms): 4 s on 16 vCPUs (AMD EPYC).", "HSE06 single point of a reference in our DFT code, 2 runs (1 to 12 atoms): 14 to 18 s each on 8 vCPUs (AMD EPYC).", "r²SCAN single point, with a search for lower states, in our DFT code, 5 runs (54 atoms): 24 to 77 s each on 8 vCPUs (AMD EPYC, Intel Xeon).", "r²SCAN single point of a reference in our DFT code, 2 runs (1 to 12 atoms): 3 to 5 s each on 8 vCPUs (AMD EPYC, Intel Xeon).", "G₀W₀ of the host in our DFT code (2 atoms): 21 s on 16 vCPUs (Intel Xeon).", "G₀W₀ of a doped supercell in our DFT code (54 atoms): 80 s on 16 vCPUs (Intel Xeon)."]}